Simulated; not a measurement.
{"formula": "In2SeS2", "space_group": "I4_1md", "property": "spontaneous polarisation and its reversal", "method": {"name": "r²SCAN+rVV10, with a search for a non-polar structure from which the Berry phase could be followed, at 0 K", "program": "The DFT code, with our own scripts for that search", "known_error": "The error of these figures isn't known, since our tests against measurement counted no such run."}, "notes": ["The search can miss a real ferroelectric, as in our tests it did NaNO₂, which reverses by turning its groups.", "The remaining notes are on the crystal's structure and ground state.", "The gap in r²SCAN+rVV10 is typically 20 to 30% too narrow, by our tests."], "caution": "Some of these results are doubtful; see the notes after them.", "values": {"spontaneous_polarisation_μC_per_cm2": null, "switching_barrier_upper_bound_meV_per_atom": null, "polar_well_depth_upper_bound_meV_per_atom": null, "ideal_switching_field_upper_bound_MV_per_cm": null}, "structure": {"cell": {"a": 7.324, "c": 11.245}, "sites": [["In", "8b", 0, 0.234, 0], ["Se", "4a", 0, 0, 0.6066], ["S", "8b", 0, 0.2499, 0.2194]], "relaxed_in": "r²SCAN+rVV10", "starting_structure": "a calculated one, made by putting other elements into a structure from the Materials Project or the Crystallography Open Database and relaxing it with the learned potential PET-OMat"}, "ground_state": {"method": "r²SCAN+rVV10", "program": "dft", "energy_above_hull_meV_per_atom": 70, "magnetic_order": "none"}, "notes_on_the_results": {"notes": ["This run failed a check, so its figures are only in these notes, as calculated, and aren't given as values. The non-polar structure that was found is so distant that, without a firm path to it, it says little of the polar well.", "No polarisation or barrier is given. The reference is a non-polar structure halfway to the reversed crystal, but it has no gap, or one under 0.15 eV, in r²SCAN+rVV10 (whose gaps are usually too narrow). Each atom is taken straight to a nearby place of its kind in the reversed copy, so routes on which a group turns far, and most on which layers slide, aren't tried.", "Relaxed with its symmetry held, the reference has space group Imma, and came out 606 meV per atom above the crystal.", "With its own axes and origin, it has a = 7.127 Å, b = 7.89 Å and c = 12.078 Å, with In at 4a (0, 0, 0), In at 4e (0, 0.25, 0.3764), Se at 4b (0, 0, 0.5), S at 4c (0.25, 0.25, 0.25) and S at 4e (0, 0.25, 0.8884).", "The reference lies so high that it says little of how firmly the crystal is polar, and no depth is given for the polar well.", "The search found only far references, which take a large shear, or a shift of over 1.2 Å for some atom or 0.56 Å as a root mean square. A real crystal may well not switch by so long a route.", "Of three far references that were found, DFT was given only the nearest two."]}, "run_times": {"this_property": ["The learned potential PET-OMat, screening of polarisation-switching paths (10 atoms, 3 paths): 23 s on 4 vCPUs (AMD EPYC).", "r²SCAN+rVV10 relaxation (10 atoms, 32 k-points, 23 steps): 61 s on 4 vCPUs (AMD EPYC).", "r²SCAN+rVV10 relaxation, 5 runs (10 atoms): from 11 s (256 k-points, 2 steps) to 20 s (32 k-points, 18 steps) on 16 vCPUs (AMD EPYC), summing to 81 s.", "Together these used 27 vCPU-minutes."]}}